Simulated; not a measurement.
{"property": "energy of a planar fault", "host": "InSb", "host_structure": "zinc-blende", "fault": "intrinsic stacking fault on (1 1 1)", "condition": "−3% of normal strain", "series": ["The intrinsic stacking fault on (1 1 1) in zinc-blende InSb, by normal strain"], "definition": "The energy is the excess over the perfect crystal, for each unit of the fault's area. The strain lies along the normal, with the plane's lattice held. Every functional's energy is at r²SCAN's constant normal stress, and counts the work done against that, which is most of the strain's effect, so their agreement on it says little.", "method": "r²SCAN, with plane waves and PAW, in a periodic cell of 28 atoms with no vacuum, and one fault in its 51 Å. The stacking defines the structure, so none was searched for. The atoms and the cell relaxed along the normal, keeping the threefold symmetry. The plane waves faded out smoothly about a cutoff of 360 eV, with Gaussian smearing of 0.01 eV, and energies are taken to zero width. It was relaxed on 6×6×1 k-points, and its energy is on 10×10×1. The DFT code's search for lower electronic states ran on each final structure, and included magnetic ones. HSE06, PBEsol and LDA repeated it as single points on r²SCAN's structures, at 300, 300 and 300 eV. The structures were scaled by 0.995 for PBEsol and 0.984 for LDA, which brings the pure host to that functional's own volume. HSE06 took the coarser mesh, and its energies add r²SCAN's change from that to the finer one. TASK gave band edges alone. There is no spin–orbit coupling, and no vibration or temperature. Neighbours are listed out to 3.46 Å, or to 1.22 times the nearest one's distance if that is more.", "known_errors": "Against measured intrinsic, I2 and single Shockley faults in 20 semiconductors, the median error was 10% (6 mJ/m²) in r²SCAN, 11% in HSE06, 18% in PBEsol and 29% in LDA. r²SCAN missed by a factor of 1.7 to 4.6 in ZnO, where it was low, and in GaN, InN, BeO, ZnS and ZnSe, where it was high. Other stackings' energies weren't checked. Cells half as long again moved 14 faults' energies by 1.2 mJ/m² (0.5%) on average, and at most by 9 (2.5%). The effect of strain or of carriers hasn't been checked against measurements.", "doubts": ["Some of these results are doubtful; see the notes after them."], "fault_energy_mJ_per_m2": {"r2SCAN": 43.8, "HSE06": 40.0, "PBEsol": 43.0, "LDA": 46.1}, "agreement": "The methods agree on the sign. They span 6.1, or 14% of their mean size.", "band_edges": {"about": "These are one-electron levels of the repeated cell, with no exciton. Each shift is from the perfect crystal's edge, aligned by the atoms' potentials midway between faults, and a narrowing over the gap means that the bands overlap. r²SCAN looked for the edges at the crystal's valleys and along lines of the plane's zone, and the other functionals took its best k-points, which are in the cell's first two reciprocal vectors. A share is a level's within 4 Å of a fault's middle, where 14% of the atoms lie. A level that the fault binds weakly or repels depends on the faults' spacing, and on the field that their steps of potential leave between them. A shift away from the gap comes from the repetition, and a lone fault has none. Against 12 measured falls of an exciton's energy at stacking faults, HSE06's narrowing had a median error of 23% (0.03 eV). It was within 15% for six of seven faults in 4H-SiC and 78% too large for the (4,1) fault, and 31 to 52% too small in GaN, ZnO and GaAs. Other boundaries' levels weren't checked. Cells half as long again moved five narrowings by 0.02 eV (14%) on average, and more than doubled 3C-SiC's, which is polar.", "HSE06": {"perfect_gap_eV": 0.322, "narrowing_eV": -0.011, "last_filled_level": {"shift_eV": -0.004, "share_near_a_fault": 0.13, "k_in_the_plane": [0.0, 0.0]}, "first_empty_level": {"shift_eV": 0.007, "share_near_a_fault": 0.12, "k_in_the_plane": [0.0, 0.0]}}, "r2SCAN": {"perfect_gap_eV": 0.166, "narrowing_eV": 0.034, "last_filled_level": {"shift_eV": 0.031, "share_near_a_fault": 0.13, "k_in_the_plane": [0.025, 0.0]}, "first_empty_level": {"shift_eV": -0.003, "share_near_a_fault": 0.13, "k_in_the_plane": [0.0, 0.0]}}, "TASK": {"perfect_gap_eV": 0.461, "narrowing_eV": -0.009, "last_filled_level": {"shift_eV": -0.003, "share_near_a_fault": 0.13, "k_in_the_plane": [0.0, 0.0]}, "first_empty_level": {"shift_eV": 0.007, "share_near_a_fault": 0.12, "k_in_the_plane": [0.0, 0.0]}}, "agreement_on_the_narrowing": "The methods disagree on the sign. They span 0.045, or 250% of their mean size."}, "rise_in_an_electron's_potential_energy_across_the_fault_towards_the_cation_face_eV": {"r2SCAN": 0.002, "HSE06": 0.004, "PBEsol": -0.001, "LDA": -0.005}, "at_the_fault_r2SCAN": {"energy_for_each_cell_of_the_plane_meV": 50.9, "area_of_that_cell_ang2": 18.61, "on_the_coarser_mesh_mJ_per_m2": 43.4, "expansion_along_the_normal_ang": 0.038, "layers_by_cubic_or_hexagonal_stacking": "cccccchhcccccc", "nearest_inequivalent_atoms": [{"element": "Sb", "height_ang": -4.14, "stacking": "cubic", "neighbours_ang": "1 In at 2.793, 3 In at 2.819", "bader_charge_e": -0.54}, {"element": "In", "height_ang": -3.25, "stacking": "hexagonal", "neighbours_ang": "1 Sb at 2.805, 3 Sb at 2.819", "bader_charge_e": 0.54}, {"element": "Sb", "height_ang": -0.44, "stacking": "hexagonal", "neighbours_ang": "1 In at 2.805, 3 In at 2.820", "bader_charge_e": -0.55}, {"element": "In", "height_ang": 0.45, "stacking": "hexagonal", "neighbours_ang": "1 Sb at 2.805, 3 Sb at 2.820", "bader_charge_e": 0.54}, {"element": "Sb", "height_ang": 3.25, "stacking": "hexagonal", "neighbours_ang": "1 In at 2.805, 3 In at 2.818", "bader_charge_e": -0.54}, {"element": "In", "height_ang": 4.13, "stacking": "cubic", "neighbours_ang": "1 Sb at 2.793, 3 Sb at 2.818", "bader_charge_e": 0.54}]}, "perfect_crystal_r2SCAN": {"space_group": "F-43m (216)", "unstrained_cell_to_which_the_indices_refer": {"a_ang": 6.555, "b_ang": 6.555, "c_ang": 6.555, "alpha": 90.0, "beta": 90.0, "gamma": 90.0}, "bulk_modulus_at_fixed_shape_and_sites_GPa": 43, "unstrained_gap_eV": 0.03, "stress_xx_yy_zz_GPa_tension_positive": [-0.8, -0.8, -2.6], "atoms": [{"element": "Sb", "neighbours_ang": "1 In at 2.794, 3 In at 2.816", "bader_charge_e": -0.54}, {"element": "In", "neighbours_ang": "1 Sb at 2.794, 3 Sb at 2.816", "bader_charge_e": 0.54}]}, "structure_r2SCAN": {"space_group": "P3m1 (156)", "cell_ang": [[4.635, 0.0, 0.0], [2.318, 4.014, 0.0], [0.0, 0.0, 51.434]], "atoms_ang": ["In 0.000 0.000 -0.020", "Sb 0.000 0.000 2.775", "In 4.635 2.676 3.651", "Sb 4.635 2.676 6.445", "In 2.318 1.338 7.321", "Sb 2.318 1.338 10.115", "In 0.000 0.000 10.992", "Sb 0.000 0.000 13.786", "In 4.635 2.676 14.662", "Sb 4.635 2.676 17.456", "In 2.318 1.338 18.333", "Sb 2.318 1.338 21.126", "In 0.000 0.000 22.011", "Sb 0.000 0.000 24.816", "In 2.318 1.338 25.707", "Sb 2.318 1.338 28.512", "In 0.000 0.000 29.393", "Sb 0.000 0.000 32.186", "In 4.635 2.676 33.062", "Sb 4.635 2.676 35.856", "In 2.318 1.338 36.733", "Sb 2.318 1.338 39.527", "In 0.000 0.000 40.403", "Sb 0.000 0.000 43.197", "In 4.635 2.676 44.073", "Sb 4.635 2.676 46.868", "In 2.318 1.338 47.744", "Sb 2.318 1.338 50.538"]}, "notes_on_the_results": {"doubts": ["In HSE06 the DFT code warned of gap_may_close. That is a numerical caution on a cell with little or no gap, and not a finding."]}, "run_times": ["r²SCAN relaxation of the perfect crystal, in the DFT code (2 atoms): 9 s on 8 vCPUs (AMD EPYC).", "r²SCAN relaxation of a fault, with single points of it and of the perfect crystal, in the DFT code (28 atoms): 353 s on 16 vCPUs (Intel Xeon 6975P-C).", "HSE06 single points on r²SCAN's structures, in the DFT code (28 atoms): 798 s on 16 vCPUs (Intel Xeon).", "PBEsol search for the perfect crystal's volume, in the DFT code (2 atoms): 16 s on 8 vCPUs (Intel Xeon).", "PBEsol single points on r²SCAN's structures, in the DFT code (28 atoms): 133 s on 16 vCPUs (Intel Xeon 6975P-C).", "LDA search for the perfect crystal's volume, in the DFT code (2 atoms): 14 s on 8 vCPUs (Intel Xeon).", "LDA single points on r²SCAN's structures, in the DFT code (28 atoms): 137 s on 16 vCPUs (Intel Xeon 6975P-C).", "TASK single points on r²SCAN's structures, in the DFT code (28 atoms): 643 s on 16 vCPUs (AMD EPYC 9755)."]}